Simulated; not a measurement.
{"formula": "AgW(PO4)2", "space_group": "C2/m", "property": "a calculation that gave no result", "of": {"calculation": "magnetocrystalline anisotropy", "settings": {"functional": "r2SCAN", "self-consistent": false}}, "method": {"name": "magnetocrystalline anisotropy, for the crystal as relaxed in r²SCAN+U (U = 3 eV on W)", "program": "dft"}, "notes": ["The remaining notes are on the crystal's structure and ground state.", "The gap in r²SCAN+U may be too narrow, but a U on Mo or W can also open a gap in a crystal that is really a metal.", "The magnetic orders were compared without spin–orbit coupling, which is strong on W, and can change which is lowest.", "r²SCAN+U can choose the wrong magnetic order, or give one to a crystal that really has none.", "A U can give moments to a compound with one d electron that really has none, as it does the metal SrVO₃, and VO₂, whose ions really pair.", "With a U, an order of the d orbitals can distort a crystal far more than it really does."], "structure": {"cell": {"a": 8.373, "b": 5.285, "c": 7.802, "beta": 96.47}, "sites": [["Ag", "2a", 0, 0, 0], ["W", "2c", 0, 0, 0.5], ["P", "4i", 0.3299, 0, 0.2962], ["O", "4i", 0.2216, 0, 0.4456], ["O", "4i", 0.2439, 0, 0.1199], ["O", "8j", 0.058, 0.2648, 0.6721]], "relaxed_in": "r²SCAN+U (U = 3 eV on W)", "starting_structure": "a calculated one from the Alexandria database"}, "ground_state": {"method": "r²SCAN+U", "program": "dft", "energy_above_hull_meV_per_atom": 29, "magnetic_order": "antiferromagnetic"}, "notes_on_the_results": {"notes": ["The anisotropy is not settled, since second variation couldn't be solved, and self-consistent runs alone aren't made for an order of so low a symmetry. The finest k-mesh has 54 points, with a smearing of 0.05 eV.", "The remaining notes are on the crystal's structure and ground state.", "The crystal's relaxation began in space group P-3m1 with 12 atoms in the primitive cell, and didn't keep that symmetry."]}, "run_times": {"this_calculation": ["r²SCAN single point with force-theorem magnetic anisotropy, stopped by an error (24 atoms, 32 k-points, spin-polarised): 37 s on 16 vCPUs (AMD EPYC).", "r²SCAN single point, 2 runs (24 atoms, spin-polarised): 24 s (32 k-points) and 24 s (54 k-points) on 16 vCPUs (AMD EPYC).", "pymatgen, Ewald sums of magnetic dipoles: 1 s on 4 vCPUs (AMD EPYC).", "Together these used 23 vCPU-minutes."]}}